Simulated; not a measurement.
{"formula": "DyHoGeCl2", "space_group": "P3m1", "property": "relaxed structure and formation energy", "method": {"name": "r²SCAN+rVV10", "program": "our DFT code", "known_error": "On layered crystals in our tests, it missed measured formation enthalpies by 0.08 eV per atom and volumes by 1.9% on average. Its competing phases and elements may have used any of our builds. Put on one zero, their energies agreed within 0.13 meV per atom in nine of ten, but about one magnetic run in fifty ended in another state."}, "notes": ["The hull is built from a list of measured and predicted phases of these elements, in the same method. Most of those were relaxed by a learned potential and then loosely by DFT, which in a few left the potential's cell as it was.", "A label such as Cl1 counts that element's sites, in the structure's order.", "Our list of phases has no other structure of this formula, so none was compared.", "Dy and Ho are calculated as trivalent, with their 4f electrons held in the core, so those moments and levels are left out. Their PAW files are pslibrary's, regenerated with an added f projector that was set by agreement with VASP."], "caution": "Some of these results are doubtful; see the notes after them.", "structure": {"cell": {"a": 4.042, "c": 9.106}, "sites": [["Dy", "1a", 0, 0, 0], ["Ho", "1b", "1/3", "2/3", 0.3511], ["Ge", "1c", "2/3", "1/3", 0.1764], ["Cl", "1a", 0, 0, 0.5196], ["Cl", "1b", "1/3", "2/3", 0.8298]], "relaxed_in": "r²SCAN+rVV10", "before_relaxation": {"source": "a calculated one from the Open Quantum Materials Database", "space_group": "P3m1", "cell": {"a": 4.066, "c": 9.617}, "sites": [["Dy", "1a", 0, 0, 0], ["Ho", "1b", "1/3", "2/3", 0.3352], ["Ge", "1c", "2/3", "1/3", 0.1676], ["Cl", "1a", 0, 0, 0.4978], ["Cl", "1b", "1/3", "2/3", 0.8381]]}}, "values": {"formation_energy_eV_per_atom": -1.952, "energy_above_hull_meV_per_atom": 0, "band_gap_eV": 0.16, "gap_is_direct": false, "least_direct_gap_eV": 0.64, "density_g_per_cm3": 6.07, "volume_Å3_per_atom": 25.76, "magnetic_order_without_4f_moments": "none", "dimensions_of_bonding": 2, "is_polar": true, "nearest_neighbours_Å": {"Ho–Cl": 2.79, "Dy–Cl": 2.8, "Ho–Ge": 2.82}, "neighbours": {"Dy": "3 Cl at 2.80 Å and 3 Ge at 2.83 Å", "Ho": "3 Cl at 2.79 Å and 3 Ge at 2.82 Å", "Ge": "3 Ho at 2.82 Å and 3 Dy at 2.83 Å", "Cl1": "3 Ho at 2.79 Å", "Cl2": "3 Dy at 2.80 Å"}, "shortest_distances_of_other_pairs_Å": {"Dy–Ho": 3.96}, "lowest_mixture_of_other_formulas": [{"formula": "Dy2GeCl2", "space_group": "P-3m1", "share_of_atoms": 0.5, "formation_energy_eV_per_atom": -1.956, "structure_is_from": "Alexandria"}, {"formula": "Ho2GeCl2", "space_group": "P-3m1", "share_of_atoms": 0.5, "formation_energy_eV_per_atom": -1.948, "structure_is_from": "Alexandria"}], "energy_above_that_mixture_meV_per_atom": 0}, "notes_on_the_results": {"notes": ["DFT reaches this structure both by itself and after a learned potential has taken the relaxation's first steps. No distortion of lower symmetry was looked for, except any that an order of spins or orbitals brings, so the crystal may be unstable against one.", "With a gap as narrow as this crystal's, r²SCAN+rVV10 can put the wrong valley lowest, as it does in Ge.", "Through its 3 Cl, Dy shares corners with 6 Dy (Dy–Cl–Dy 92°). Through its 3 Cl, Ho shares corners with 6 Ho (Ho–Cl–Ho 93°). That count leaves out Ge.", "The strongest bonds, judged by their lengths, form layers, and the shortest contact between those is Cl–Cl at 3.66 Å.", "The formation energy is relative to hcp Dy (taken without spin, though weak 5d moments would lower that metal by about 20 meV per atom in r²SCAN with 4f frozen), hcp Ho (taken without spin, though weak 5d moments would lower that metal by about 20 meV per atom in r²SCAN with 4f frozen), diamond Ge and Cl₂ molecules.", "Holding 4f in the core leaves false steps in formation energy from one lanthanide to the next. The energy above the hull mostly cancels these steps. A frozen 4f shell overstates the lanthanides' contraction. In our r²SCAN tests against measured cells, insulators' volumes were typically 2% too large with Pr or Nd and 1 to 2% too small with Dy to Tm, against 0.5% too large with Y, La or Lu. Dy is really divalent in salts such as its diiodide, but is held trivalent here. So this crystal may really lie above a mixture that holds Dy²⁺.", "No moments survive from a start with parallel spins.", "The band gap is indirect, from Γ to M. The least direct gap lies at M.", "In r²SCAN+rVV10, a gap as narrow as this crystal's is often half the real one, or less."]}, "run_times": {"relaxation_and_ground_state": ["The learned potential PET-OMat, first guess at the structure, which DFT may not use (5 atoms): 13 s on 4 vCPUs (AMD EPYC).", "Our DFT code, r²SCAN+rVV10 single point, 6 runs (5 atoms): from 6 s (108 k-points, spin-polarised, light settings) to 18 s (400 k-points) on 4 vCPUs (Intel Xeon), summing to 72 s.", "Our DFT code, r²SCAN+rVV10 relaxation, 4 runs (5 atoms): from 14 s (72 k-points, 6 steps) to 24 s (144 k-points, 8 steps) on 4 vCPUs (Intel Xeon), summing to 74 s.", "Our DFT code, r²SCAN+rVV10 single point with band energies, 2 runs (5 atoms, 243 k-points): 10 s (bands at 26 k-points) and 14 s (bands at 111 k-points) on 4 vCPUs (Intel Xeon).", "Together these used 12 vCPU-minutes."]}}